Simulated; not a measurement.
{"formula": "C16H15N3", "space_group": "P-1", "property": "effective masses", "method": {"name": "r²SCAN+rVV10 without spin–orbit coupling or phonons, as the bare bands' conductivity masses, averaged over each edge's carriers at 300 K", "program": "The DFT code and BoltzTraP2 26.3.1"}, "notes": ["A carrier's mass is the harmonic mean over directions.", "The distance to the next band is the least at one k-point, among the states within 0.1 eV of the edge.", "A density-of-states mass gives the effective density of states at 300 K, and can lie under the conductivity mass where a band isn't parabolic.", "Coordinates of k are in the reciprocal axes of the conventional cell.", "The remaining notes are on the crystal's structure and ground state.", "In a crystal of molecules, the gap in r²SCAN+rVV10 was typically 35 to 45% narrower than by G₀W₀ in our tests."], "values": {"electron_mass_mₑ": 10, "electron_masses_by_direction_mₑ": {"at 8° from the normal to the ac plane": 4.9, "at 13° from c": 14, "at 10° from the normal to the bc plane": 36}, "electron_density_of_states_mass_mₑ": 8.6, "effective_density_of_conduction_states_at_300_K_per_cm3": 6.3e+20, "conduction_bottom_at": "zone-boundary point k = (0.5, −0.5, 0)", "distance_to_the_next_conduction_band_eV": 0.2, "hole_mass_mₑ": 3.3, "hole_masses_by_direction_mₑ": {"at 3° from the normal to the ac plane": 1.9, "at 2° from c": 2.8, "at 4° from the normal to the bc plane": 24}, "hole_density_of_states_mass_mₑ": 3.7, "effective_density_of_valence_states_at_300_K_per_cm3": 1.8e+20, "valence_top_at": "zone-boundary point k = (0.5, −0.5, 0)", "distance_to_the_next_valence_band_eV": 0.17}, "structure": {"cell": {"a": 7.901, "b": 7.743, "c": 9.785, "alpha": 89.42, "beta": 83.22, "gamma": 90.23}, "sites": [["C", "2i", 0.0322, 0.2769, 0.4349], ["C", "2i", 0.0659, 0.7638, 0.1239], ["C", "2i", 0.0733, 0.498, 0.2534], ["C", "2i", 0.0818, 0.5416, 0.7929], ["C", "2i", 0.0891, 0.1842, 0.5427], ["C", "2i", 0.1469, 0.3861, 0.3524], ["C", "2i", 0.1507, 0.7315, 0.5906], ["C", "2i", 0.1551, 0.4249, 0.8812], ["C", "2i", 0.1676, 0.7078, 0.7428], ["C", "2i", 0.1712, 0.9084, 0.1023], ["C", "2i", 0.258, 0.1938, 0.5684], ["C", "2i", 0.3089, 0.8739, 0.175], ["C", "2i", 0.3188, 0.3893, 0.3759], ["C", "2i", 0.3215, 0.4624, 0.9339], ["C", "2i", 0.3737, 0.2937, 0.4831], ["C", "2i", 0.4598, 0.9864, 0.1859], ["H", "2i", -0.0012, 0.104, 0.6074], ["H", "2i", 0.1085, 0.8165, 0.8019], ["H", "2i", 0.1496, 0.0227, 0.0426], ["H", "2i", 0.2078, 0.8527, 0.5499], ["H", "2i", 0.22, 0.6279, 0.533], ["H", "2i", 0.3018, 0.7064, 0.7589], ["H", "2i", 0.2988, 0.1234, 0.6548], ["H", "2i", 0.3358, 0.5979, 0.9598], ["H", "2i", 0.3312, 0.383, 0.0253], ["H", "2i", 0.4073, 0.4718, 0.313], ["H", "2i", 0.4286, 0.4284, 0.8574], ["H", "2i", 0.4518, 0.1044, 0.1253], ["H", "2i", 0.4216, 0.0792, 0.8516], ["H", "2i", 0.4664, 0.0231, 0.2927], ["H", "2i", 0.5059, 0.3, 0.5023], ["N", "2i", 0.0832, 0.2748, 0.9202], ["N", "2i", 0.1474, 0.6515, 0.2081], ["N", "2i", 0.296, 0.719, 0.2397]], "relaxed_in": "r²SCAN+rVV10", "starting_structure": "a measured one from the Crystallography Open Database"}, "ground_state": {"method": "r²SCAN+rVV10", "program": "dft", "energy_above_hull_meV_per_atom": 169, "magnetic_order": "none"}, "notes_on_the_results": {"on_the_method": {"known_error": "We have no test on crystals of molecules or on bands as narrow as its electrons' and holes', whose masses depend strongly on the functional, and whose real carriers often hop as small polarons."}}, "run_times": {"this_property": ["r²SCAN+rVV10 single point with band energies, 5 runs (68 atoms, 16 k-points): from 11 s (bands at 1 k-point) to 82 s (bands at 320 k-points) on 16 vCPUs (Intel Xeon), summing to 4.8 min.", "BoltzTraP2, band interpolation and Boltzmann transport (68 atoms, 4 bands, 314 irreducible k-points): 2 s on 4 vCPUs (Intel Xeon).", "Together these used 77 vCPU-minutes."]}}